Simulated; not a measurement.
{"material": "amorphous Si₆₄La₃₆ oxide", "family": "silicate glasses and oxynitrides", "design": {"base": "Si", "second": "La", "second_percent": 36, "third": null, "third_percent": 0, "fourth": null, "fourth_percent": 0, "nitrogen": 0}, "nominal_atomic_percent": {"La": 12.77, "O": 64.54, "Si": 22.7}, "method": "One cell of this glass, which learned potentials quenched from the melt and DFT then relaxed. One cell's values scatter about the glass's. Springs kept the hot anions from pairing. So fast a quench leaves more disorder than a real glass has, and the composition may really crystallise or unmix. VASP then calculated the cells in r²SCAN+rVV10 at one k-point, without spin. A cell counts as relaxed if no force is over 0.15 eV/Å. A learned potential proposes how the ions follow a strain or a field, and directions in which it slides are pinned. That can leave one cell's modulus a fifth too high. The moduli are Voigt's averages, an upper bound. Neighbours are counted within 1.32 times the cation's usual distance to its three nearest anions, and their means are over the cations. The mean bond length averages each kind of bond's median. The formation energy is from the elements' crystals and molecules, whose runs had their own cutoff and k-meshes, with no correction. The electrons' responses are plain r²SCAN's. The spectrum is of independent electrons on a finer mesh, with the empty bands raised by HSE06's shift. Tauc's line is fitted where α is 30,000 to 200,000 per cm, and no gap is given where it ends well below the cells' lowest transitions. The index is at 633 nm, from ε∞ in a finite field, with that spectrum's dispersion.", "check_against_measurements": {"summary": "Against measurements on dense films and bulk glasses of oxides and oxynitrides, this method's mean error, and its root-mean-square error in a change, were: density 1% low and 5% (45 cases); Young's modulus 18% low and 21% (29 cases); index 1% high and 3% (34 cases); dielectric constant κ 3% low and 37% (76 cases); Tauc gap 13% low and 23% (31 cases, and 1 with no value). Over amorphous materials of all sorts, they were 1% high and 2% for 50 bond lengths, and 1% high and 13% for 53 coordination numbers. No formation energy or thermal conductivity was compared.", "properties": {"density": {"bar": "met", "least_change_taken_as_resolved": "12%"}, "Young's modulus": {"bar": "missed, with an error in a change of 21% (23% among films), against a bar of 11% and 64% for predicting no change", "least_change_taken_as_resolved": "26%"}, "refractive index": {"bar": "missed, with an error in a change of 4.1% among films, against a bar of 3.5% and 19% for predicting no change", "least_change_taken_as_resolved": "7%"}, "dielectric constant κ": {"bar": "missed, with an error in a change of 37% (45% among films), against a bar of 15% and 90% for predicting no change", "least_change_taken_as_resolved": "57%"}, "Tauc gap": {"bar": "missed, with an error in a change of 23%, against a bar of 9% and 39% for predicting no change", "least_change_taken_as_resolved": "26%"}, "mean bond length": {"bar": "missed, with an error in a change of 2.7% among films, against a bar of 2% and 22% for predicting no change", "least_change_taken_as_resolved": "4%"}, "mean coordination number": {"bar": "missed, with an error in a change of 13% (15% among films), against a bar of 10% and 69% for predicting no change", "least_change_taken_as_resolved": "17%"}}}, "known_limit": "In the comparison with measurements, five of nine films with much La or Zr had a calculated κ of 1.6 to 1.8 times the measured one, though two of LaLuO₃ had a third too little. So a rise in κ that comes from adding either may not be real.", "atoms_in_the_cell": {"La": 12, "O": 62, "Si": 22}, "density_g_per_cm3": 3.924, "youngs_modulus_gpa": 61.205, "mean_coordination": 5.059, "mean_bond_length_angstrom": 2.056, "formation_energy_ev_per_atom": -3.282, "static_dielectric_constant": 10.102, "refractive_index": 1.707, "tauc_gap_ev": 6.443, "bulk_modulus_gpa": 49.717, "shear_modulus_gpa": 23.634, "electronic_dielectric_constant": 2.87, "hse06_gap_between_levels_at_gamma_ev": 5.443, "failures": [], "structure_from_the_learned_potential": {"cubic_cell_side_angstrom": 11.187, "positions_angstrom": {"La": [[8.037, 1.572, 2.355], [1.966, 5.266, 10.224], [4.814, 6.663, 6.663], [9.456, 8.958, 2.86], [6.651, 6.402, 3.217], [0.568, 5.439, 6.714], [2.966, 9.115, 4.182], [4.091, 10.642, 8.799], [11.036, 8.698, 9.906], [4.295, 2.826, 6.666], [9.983, 4.727, 3.685], [3.59, 2.968, 2.226]], "O": [[0.127, 1.523, 0.706], [3.218, 8.76, 6.517], [5.44, 8.492, 3.5], [4.521, 8.997, 11.103], [10.137, 0.044, 2.534], [6.564, 2.009, 5.4], [1.84, 7.355, 2.587], [3.329, 6.615, 4.637], [10.802, 6.191, 8.895], [9.363, 1.493, 6.484], [0.376, 9.278, 4.434], [8.844, 11.077, 8.634], [6.272, 4.826, 10.458], [0.316, 4.285, 0.418], [0.57, 8.104, 6.798], [5.334, 4.324, 4.941], [7.721, 3.847, 3.785], [7.423, 10.377, 2.774], [10.203, 2.536, 2.858], [8.873, 6.658, 3.304], [2.528, 4.824, 2.664], [2.817, 2.601, 4.777], [4.279, 6.425, 10.709], [7.012, 7.022, 5.809], [5.709, 2.403, 3.012], [9.87, 2.728, 10.056], [8.203, 5.129, 8.748], [9.078, 7.08, 10.433], [4.665, 8.094, 8.614], [8.099, 0.861, 10.902], [2.925, 1.446, 8.15], [5.213, 0.618, 7.005], [2.393, 6.678, 7.91], [2.516, 9.495, 1.494], [0.508, 1.129, 5.283], [0.817, 5.848, 4.433], [5.677, 4.547, 7.886], [2.245, 3.924, 7.891], [8.757, 7.518, 7.848], [9.485, 5.806, 6.023], [8.498, 9.496, 10.622], [1.607, 7.473, 11.028], [9.363, 8.358, 5.448], [11.152, 8.795, 1.12], [7.66, 7.917, 1.422], [0.347, 2.055, 7.714], [5.343, 5.165, 1.731], [3.772, 3.989, 0.002], [1.351, 2.705, 9.973], [10.318, 10.273, 6.757], [6.307, 10.609, 9.48], [5.623, 10.813, 4.594], [7.636, 10.831, 6.264], [8.067, 3.149, 0.749], [1.472, 1.345, 2.9], [6.588, 7.6, 10.21], [3.587, 0.219, 11.043], [2.82, 0.007, 4.785], [1.815, 9.253, 8.773], [10.828, 3.565, 5.668], [7.314, 2.796, 9.277], [4.794, 10.58, 2.117]], "Si": [[1.729, 2.462, 8.423], [4.979, 5.059, 0.19], [10.846, 2.097, 6.249], [6.319, 3.236, 4.278], [2.189, 6.051, 3.61], [3.868, 10.193, 0.822], [8.576, 7.105, 6.222], [9.013, 0.02, 7.031], [4.993, 7.788, 10.142], [0.038, 2.849, 10.961], [6.802, 4.334, 9.021], [2.092, 8.234, 7.545], [8.331, 2.468, 10.526], [7.869, 8.019, 11.062], [5.923, 10.004, 3.198], [9.189, 6.365, 8.94], [6.275, 0.435, 5.826], [7.804, 10.811, 9.869], [11.103, 1.308, 2.314], [1.924, 1.276, 4.516], [1.481, 8.225, 1.266], [10.82, 9.045, 5.812]]}}, "structure_relaxed_by_dft": {"cubic_cell_side_angstrom": 11.151, "positions_angstrom": {"La": [[8.006, 1.576, 2.352], [1.953, 5.273, 10.171], [4.81, 6.637, 6.611], [9.431, 8.919, 2.839], [6.622, 6.379, 3.202], [0.578, 5.423, 6.686], [2.955, 9.085, 4.136], [4.083, 10.617, 8.782], [10.977, 8.697, 9.812], [4.279, 2.81, 6.656], [9.962, 4.725, 3.678], [3.578, 2.915, 2.17]], "O": [[0.146, 1.568, 0.713], [3.213, 8.711, 6.465], [5.441, 8.46, 3.496], [4.488, 8.979, 11.07], [10.108, 0.039, 2.502], [6.563, 2.009, 5.395], [1.846, 7.311, 2.532], [3.342, 6.575, 4.58], [10.789, 6.112, 8.878], [9.315, 1.497, 6.476], [0.398, 9.244, 4.417], [8.839, 11.022, 8.629], [6.265, 4.821, 10.423], [0.278, 4.332, 0.407], [0.564, 8.076, 6.8], [5.328, 4.336, 4.962], [7.695, 3.857, 3.77], [7.403, 10.355, 2.757], [10.172, 2.524, 2.869], [8.846, 6.65, 3.309], [2.497, 4.764, 2.625], [2.801, 2.604, 4.786], [4.26, 6.407, 10.696], [6.998, 7.014, 5.825], [5.677, 2.396, 3.025], [9.827, 2.725, 10.011], [8.178, 5.094, 8.69], [9.051, 7.016, 10.421], [4.627, 8.064, 8.579], [8.085, 0.852, 10.885], [2.914, 1.44, 8.146], [5.2, 0.624, 7.001], [2.385, 6.646, 7.899], [2.483, 9.484, 1.49], [0.495, 1.12, 5.263], [0.824, 5.84, 4.404], [5.63, 4.542, 7.864], [2.239, 3.915, 7.846], [8.773, 7.503, 7.856], [9.471, 5.801, 6.009], [8.49, 9.44, 10.605], [1.617, 7.484, 10.94], [9.332, 8.358, 5.44], [11.093, 8.742, 1.094], [7.604, 7.882, 1.427], [0.337, 2.029, 7.706], [5.315, 5.121, 1.734], [3.772, 3.949, 11.119], [1.338, 2.74, 9.946], [10.314, 10.257, 6.749], [6.291, 10.55, 9.481], [5.605, 10.788, 4.585], [7.614, 10.781, 6.261], [8.015, 3.148, 0.738], [1.483, 1.328, 2.894], [6.562, 7.577, 10.166], [3.556, 0.256, 11.025], [2.821, 11.15, 4.798], [1.823, 9.25, 8.731], [10.798, 3.558, 5.656], [7.267, 2.769, 9.237], [4.76, 10.548, 2.124]], "Si": [[1.717, 2.46, 8.403], [4.964, 5.03, 0.186], [10.804, 2.089, 6.238], [6.299, 3.241, 4.283], [2.191, 6.012, 3.561], [3.836, 10.178, 0.824], [8.566, 7.102, 6.224], [8.992, 0.017, 7.026], [4.965, 7.768, 10.108], [0.019, 2.885, 10.928], [6.774, 4.316, 8.982], [2.104, 8.206, 7.52], [8.292, 2.457, 10.485], [7.844, 7.965, 11.031], [5.905, 9.979, 3.192], [9.179, 6.31, 8.928], [6.262, 0.435, 5.819], [7.792, 10.757, 9.86], [11.078, 1.304, 2.31], [1.924, 1.267, 4.516], [1.469, 8.201, 1.229], [10.801, 9.026, 5.798]]}}, "run_times": ["melt and quench on the learned potential PET-MAD-S 1.6 (with VASP's single points, to correct its pressure), 6 runs (96 to 104 atoms): 4,577 to 7,259 s each on 4 vCPUs (AMD EPYC, Intel Xeon).", "r²SCAN+rVV10 relaxation in VASP, 6 runs (96 to 104 atoms): 460 to 3,489 s each on 16 vCPUs (AMD EPYC).", "r²SCAN response to a field in VASP, 4 runs (96 to 104 atoms): 1,430 to 2,830 s each on 16 vCPUs (AMD EPYC, Intel Xeon).", "r²SCAN+rVV10 force constants in VASP, 4 runs (96 to 104 atoms): 503 to 988 s each on 16 vCPUs (AMD EPYC, Intel Xeon).", "r²SCAN+rVV10 elastic constants in VASP, 6 runs (96 to 104 atoms): 940 to 1,733 s each on 16 vCPUs (AMD EPYC, Intel Xeon).", "HSE06 levels in VASP, 4 runs (96 to 104 atoms): 226 to 469 s each on 16 vCPUs (AMD EPYC).", "r²SCAN optical spectrum in VASP, 4 runs (96 to 104 atoms): 594 to 1,146 s each on 16 vCPUs (AMD EPYC, Intel Xeon).", "r²SCAN response to a field in VASP (again, by damped steps, as the Born charges had missed their sum rule) (96 atoms): 2,952 s on 16 vCPUs (AMD EPYC)."]}